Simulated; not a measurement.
{"formula": "Fe2Pd5Au2", "space_group": "C2/m", "property": "relaxed structure and formation energy", "method": {"name": "r²SCAN", "program": "dft", "known_error": "On magnetic metals in our tests, it missed measured formation enthalpies by 0.08 eV per atom and volumes by 2% on average. Its competing phases and elements may have used any of our builds. Put on one zero, their energies agreed within 0.13 meV per atom in nine of ten, but about one magnetic run in fifty ended in another state."}, "notes": ["A learned potential took the relaxation's first steps, and DFT finished it. No distortion of lower symmetry was looked for, except any that an order of spins or orbitals brings, so the crystal may be unstable against one.", "The values with spin–orbit coupling rest on a further run, with no atom moved and the spins started along c. All the others leave it out.", "The hull is built from a list of measured and predicted phases of these elements, in the same method. Most of those were relaxed by a learned potential and then loosely by DFT, which in a few left the potential's cell as it was.", "In our tests the cohesive energies of 22 transition metals missed by 0.4 eV per atom on average, and a compound carries its elements' errors in proportion.", "The states at the Fermi level are averaged over about 0.1 eV.", "A label such as Pd1 counts that element's sites, in the structure's order.", "The formation energy is relative to ferromagnetic bcc Fe, fcc Pd (ferromagnetic in r²SCAN, unlike the real metal; the moments lower that metal by about 10 meV per Pd atom) and fcc Au.", "Our list of phases has no other structure of this formula, so none was compared.", "r²SCAN puts the magnetic metals Cr, Fe and Co too low in energy beside many of their compounds, so one that has been made can seem unstable, most of all where that element is among its competing phases. In our tests, the formation energies of CoSb, Co₂P, Zr₂Co, HfCo₂, FeGe, FeSi and Cr₃Si lay about 0.1 to 0.2 eV per atom above measured ones, but those of Pt's alloys with Cr or Fe (CrPt₃, FePt, FePt₃ and Fe₃Pt) lay about as far below.", "r²SCAN can give a metal moments that are too large, or that the real one lacks, and can choose the wrong order."], "values": {"formation_energy_eV_per_atom": -0.112, "energy_above_hull_meV_per_atom": 44, "cohesive_energy_eV_per_atom": 4.19, "band_gap_eV": 0.0, "states_at_fermi_level_per_eV_per_atom": 0.57, "unenhanced_sommerfeld_coefficient_mJ_per_K2_per_mol_of_atoms": 1.34, "density_g_per_cm3": 12.74, "volume_Å3_per_atom": 15.03, "magnetic_order": "ferromagnetic", "kind_of_order_is_decided_in_this_method": true, "net_moment_μB_per_formula_unit": 8.04, "formation_energy_with_spin_orbit_eV_per_atom": -0.119, "band_gap_with_spin_orbit_eV": 0.0, "states_at_fermi_level_with_spin_orbit_per_eV_per_atom": 0.57, "dimensions_of_bonding": 3, "is_polar": false, "nearest_neighbours_Å": {"Fe–Pd": 2.65, "Au–Au": 2.72, "Pd–Pd": 2.74}, "neighbours": {"Fe": "7 Pd at 2.65 to 2.82 Å, 4 Au (2 at 2.80 and 2 at 2.83 Å) and 1 Fe at 3.13 Å [cuboctahedron]", "Pd1": "6 Pd (4 at 2.76 and 2 at 2.84 Å), 4 Au at 2.77 Å and 2 Fe at 2.82 Å [cuboctahedron]", "Pd2": "3 Fe (2 at 2.65 and 1 at 2.81 Å), 6 Pd at 2.74 to 2.84 Å and 3 Au (1 at 2.78 and 2 at 2.81 Å) [cuboctahedron]", "Pd3": "3 Fe (2 at 2.66 and 1 at 2.68 Å), 7 Pd (1 at 2.75, 4 at 2.76 and 2 at 2.78 Å) and 2 Au at 2.78 and 2.87 Å [cuboctahedron]", "Au": "1 Au at 2.72 Å, 7 Pd at 2.77 to 2.87 Å and 4 Fe (2 at 2.80 and 2 at 2.83 Å) [cuboctahedron]"}, "lowest_mixture_of_other_formulas": [{"formula": "FePd2Au", "space_group": "P4/mmm", "share_of_atoms": 0.622, "formation_energy_eV_per_atom": -0.16, "structure_is_from": "OQMD"}, {"formula": "Fe2Pd7", "space_group": "Fmmm", "share_of_atoms": 0.2, "formation_energy_eV_per_atom": -0.157, "structure_is_by_analogy": true}, {"formula": "FePd4Au3", "space_group": "P4/mmm", "share_of_atoms": 0.178, "formation_energy_eV_per_atom": -0.139, "structure_is_by_analogy": true}], "energy_above_that_mixture_meV_per_atom": 44}, "structure": {"cell": {"a": 11.939, "b": 3.82, "c": 6.249, "beta": 108.32}, "sites": [["Fe", "4i", 0.1242, 0, 0.6831], ["Pd", "2a", 0, 0, 0], ["Pd", "4i", 0.2255, 0, 0.3343], ["Pd", "4i", 0.3344, 0, 0.0063], ["Au", "4i", 0.4461, 0, 0.6617]], "relaxed_in": "r²SCAN", "before_relaxation": {"source": "a calculated one from the Alexandria database", "space_group": "C2/m", "cell": {"a": 11.978, "b": 3.876, "c": 6.281, "beta": 108.11}, "sites": [["Fe", "4i", 0.1229, 0, 0.6804], ["Pd", "2a", 0, 0, 0], ["Pd", "4i", 0.2255, 0, 0.3349], ["Pd", "4i", 0.3336, 0, 0.0056], ["Au", "4i", 0.4463, 0, 0.6627]]}}, "run_times": {"relaxation_and_ground_state": ["The learned potential PET-OMat, first guess at the structure, which DFT may not use (9 atoms): 11 s on 4 vCPUs (AMD EPYC).", "r²SCAN single point, 2 runs (9 atoms): 15 s (72 k-points, spin-polarised) and 20 s (360 k-points, light settings) on 4 vCPUs (AMD EPYC).", "r²SCAN single point, 19 runs (spin-polarised): from 11 s (9 atoms, 360 k-points, light settings) to 61 s (18 atoms, 200 k-points, light settings) on 16 vCPUs (AMD EPYC), summing to 8.3 min.", "r²SCAN relaxation, 3 runs (spin-polarised): from 16 s (9 atoms, 288 k-points, 5 steps) to 43 s (18 atoms, 150 k-points, 4 steps) on 16 vCPUs (AMD EPYC), summing to 93 s.", "r²SCAN single point with band energies (9 atoms, 800 k-points, bands at 463 k-points, spin-polarised): 42 s on 16 vCPUs (AMD EPYC).", "r²SCAN single point with density of states (9 atoms, 196 k-points, 1,568-point k-mesh for the density of states, spin-polarised): 23 s on 16 vCPUs (AMD EPYC).", "r²SCAN+SOC single point with density of states (9 atoms, 196 k-points, 1,568-point k-mesh for the density of states): 82 s on 16 vCPUs (AMD EPYC).", "Together these used 3.3 vCPU-hours."]}}